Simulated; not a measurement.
{"formula": "Cs2LiAg3F12", "space_group": "R-3", "property": "relaxed structure and formation energy", "method": {"name": "r²SCAN", "program": "dft", "known_error": "On oxides and halides in our tests, it missed measured formation enthalpies by 0.07 eV per atom and volumes by 1% on average. Its competing phases and elements may have used any of our builds. Put on one zero, their energies agreed within 0.13 meV per atom in nine of ten, but about one magnetic run in fifty ended in another state."}, "notes": ["A learned potential took the relaxation's first steps, and DFT finished it. No distortion of lower symmetry was looked for, except any that an order of spins or orbitals brings, so the crystal may be unstable against one.", "The hull is built from a list of measured and predicted phases of these elements, in the same method. Most of those were relaxed by a learned potential and then loosely by DFT, which in a few left the potential's cell as it was.", "In our tests the cohesive energies of 22 transition metals missed by 0.4 eV per atom on average, and a compound carries its elements' errors in proportion.", "A label such as F1 counts that element's sites, in the structure's order.", "The formation energy is relative to bcc Cs, bcc Li, fcc Ag and F₂ molecules.", "Our list of phases has no other structure of this formula, so none was compared.", "In our tests on oxides and fluorides of Cu or Ag that is beyond divalent, the gap in r²SCAN was typically 45 to 65% narrower than HSE06's, which may itself be too wide."], "structure": {"cell": {"a": 7.825, "c": 16.87}, "sites": [["Cs", "6c", 0, 0, 0.3684], ["Li", "3a", 0, 0, 0], ["Ag", "9d", 0.5, 0, 0.5], ["F", "18f", 0.0278, 0.2267, 0.9318], ["F", "18f", 0.0671, 0.5872, 0.8888]], "relaxed_in": "r²SCAN", "before_relaxation": {"source": "a guess, made by putting other elements into another crystal's structure, and relaxing or resizing it with learned potentials", "space_group": "R-3", "cell": {"a": 7.907, "c": 16.887}, "sites": [["Cs", "6c", 0, 0, 0.3679], ["Li", "3a", 0, 0, 0], ["Ag", "9d", 0.5, 0, 0.5], ["F", "18f", 0.0337, 0.2305, 0.9328], ["F", "18f", 0.0671, 0.5865, 0.8867]]}}, "values": {"formation_energy_eV_per_atom": -1.928, "energy_above_hull_meV_per_atom": 0, "cohesive_energy_eV_per_atom": 3.16, "band_gap_eV": 1.99, "gap_is_direct": false, "least_direct_gap_eV": 2.03, "density_g_per_cm3": 4.59, "volume_Å3_per_atom": 16.56, "magnetic_order": "none", "dimensions_of_bonding": 3, "is_polar": false, "nearest_neighbours_Å": {"Ag–F": 1.92, "Li–F": 2.03, "Cs–F": 3.03}, "neighbours": {"Cs": "12 F at 3.03 to 3.52 Å [3 more F at 4.18 Å]", "Li": "6 F at 2.03 Å [LiF₆ octahedron]", "Ag": "6 F (2 at 1.92, 2 at 1.93 and 2 at 2.64 Å) [AgF₄ square]", "F1": "1 Ag at 1.93 Å, 1 Li at 2.03 Å and 2 Cs at 3.37 and 3.52 Å", "F2": "2 Ag at 1.92 and 2.64 Å (117° apart) and 2 Cs at 3.03 and 3.09 Å"}, "shortest_distances_of_other_pairs_Å": {"Li–Ag": 3.61, "Ag–Ag": 3.91}, "lowest_mixture_of_other_formulas": [{"formula": "CsAgF4", "space_group": "P2_1/c", "share_of_atoms": 0.667, "formation_energy_eV_per_atom": -1.933, "structure_is_by_analogy": true}, {"formula": "LiAgF4", "space_group": "C2/c", "share_of_atoms": 0.333, "formation_energy_eV_per_atom": -1.888, "structure_is_from": "the Materials Project"}], "energy_above_that_mixture_meV_per_atom": -10}, "notes_on_the_results": {"notes": ["Through its 6 F, Li shares corners with 6 Ag. Through its 6 F, Ag shares corners with 2 Li and 4 Ag (Ag–F–Ag 117°). That count leaves out Cs.", "The relaxed crystal is itself among the listed phases, one built by analogy with a form of Cs₂LiRh₃F₁₂.", "No moments survive from a start with parallel spins.", "The band gap is indirect, from Γ to a point near k = (0.68, −0.4, 0.07). The least direct gap lies at Γ. Here k is in the reciprocal axes of the conventional cell."]}, "run_times": {"relaxation_and_ground_state": ["The learned potential PET-MAD, first guess at the structure, which DFT may not use (18 atoms): 12 s on 4 vCPUs (AMD EPYC).", "r²SCAN single point, 2 runs (18 atoms): 10 s (5×5×5 k-mesh) and 16 s (50 k-points, spin-polarised) on 4 vCPUs (Intel Xeon).", "r²SCAN relaxation (18 atoms, 50 k-points, 5 steps): 8 s on 16 vCPUs (AMD EPYC).", "r²SCAN single point with band energies (18 atoms, 50 k-points, bands at 47 k-points): 7 s on 16 vCPUs (AMD EPYC).", "r²SCAN single point with band energies (18 atoms, 50 k-points, bands at 26 k-points): 38 s on 4 vCPUs (Intel Xeon).", "Together these used 9.1 vCPU-minutes."]}}